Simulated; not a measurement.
{"formula": "TeO2", "space_group": "P4_12_12", "property": "point defect", "of": {"defect": "Al on Te's site"}, "method": {"name": "HSE06 supercell at one k-point, with the atoms relaxed from where r²SCAN left them after a search in PBEsol, and corrected for its size, with r²SCAN's changes of energy in a larger supercell of 96 atoms", "program": "VASP 6.6.1, with our DFT code for the band gap and the permittivities, and pydefect 0.10.1 for the correction", "known_error": "Only two deep acceptors' levels were checked, which were 0.06 and 0.13 eV deeper than measured; those tests had no larger supercell and no relaxation in the hybrid."}, "notes": ["Charges from −1 to −3 were calculated, in a supercell of 48 atoms whose images lie 9.7 Å apart. There, at one mean-value k-point, away from Γ, VASP relaxed nine defect structures with PBEsol, and then, with r²SCAN, the best at each charge that the defect held. A relaxation stops, often at its first step in the second functional, once it is predicted to gain under 4 meV more in the first or 8 meV in the second, and that gain is counted. One that runs out of steps may have up to 50 meV left. The size correction (after Kumagai and Oba) uses a static permittivity of 20 to 24 by axis.", "Only the nearest neighbours are listed, so longer bonds may be left out.", "The remaining notes are on the crystal's structure and ground state.", "The gap in r²SCAN is typically 20 to 30% too narrow, by our tests."], "caution": "Some of these results are doubtful; see the notes after them.", "values": {"host_band_gap_eV": 4.16, "stable_charges": null, "transition_levels": [{"charges": "0/-1", "above_valence_band_eV": null, "below_conduction_band_eV": null}, {"charges": "-1/-3", "above_valence_band_eV": null, "below_conduction_band_eV": null}]}, "structure": {"cell": {"a": 4.845, "c": 7.704}, "sites": [["Te", "4a", 0.0299, 0.0299, 0], ["O", "8b", 0.1388, 0.262, 0.184]], "relaxed_in": "r²SCAN", "starting_structure": "a measured one from the Crystallography Open Database"}, "ground_state": {"method": "r²SCAN", "program": "our DFT code", "energy_above_hull_meV_per_atom": 0, "magnetic_order": "none"}, "notes_on_the_results": {"notes": ["VASP then relaxed the perfect cell and two of the defect's structures in HSE06, on the same lattice. The perfect cell's atoms moved by up to 0.02 Å, which gained 0.11 eV, and the defect's structures were given the same moves beforehand. The valence-band top is the perfect cell's highest level, moved by r²SCAN's step from its k-point to the true top, and the gap of 4.2 eV is HSE06's by our DFT code. These values leave out spin–orbit coupling, which narrows the ground state's gap by 0.09 eV.", "The study in r²SCAN has these doubts. No charge more positive than −1 was calculated. The defect may rearrange again to take more carriers, so which of those are stable isn't known. The hybrid started only from its structures, so a level beside a charge of 0 isn't settled here either.", "With r²SCAN, VASP also relaxed the states that are stable or nearly so in a larger supercell, of 96 atoms whose images lie 12.4 Å apart, and corrected them likewise. That changed their energies by 0.00 eV at −1 and +0.47 eV at −3. HSE06 wasn't run in that cell, and its energies at those charges are given the same changes.", "As the Fermi level rises through the gap, the defect's charge seems to go from 0 to −1, then −3. (0/−1) isn't settled: at a charge of 0, its hole might trap itself in so polar a crystal, and no distortion that would trap it was calculated. (−1/−3) isn't settled: at a charge of −2, not every starting structure settled in the search for a distortion that traps its hole. Whatever that state's energy, the charges −1 and −3 cross 3.70 eV above the valence-band top and 0.46 eV below the conduction-band bottom. The charge of −1 may not be stable at all, since the state at a charge of −2 may lie lower. It isn't known whether the defect can turn positive.", "Counting from the valence-band top, the study from r²SCAN's energies, in the same gap, has (0/−1) not settled; (−1/−3) unsettled at 3.67 eV. Not all of that study's levels are settled.", "At a charge of −3, it has 4 O at 1.73 to 1.77 Å, where Te had 4 O at 1.88 to 2.11 Å, and lies 0.6 Å off the site, and one O atom has moved 1.5 Å towards the defect's site. At a charge of −1, it has 4 O at 1.74 to 1.82 Å, where Te had 4 O at 1.88 to 2.11 Å, and lies 0.5 Å off the site.", "The defect's own relaxation in HSE06 gained 0.02 eV at −1 and 0.06 eV at −3.", "Not every starting structure settled in the search for a distortion that traps a hole at a charge of −3, so a lower state at a charge of −2 may have been missed.", "HSE06 often makes so wide a gap too narrow, by a few tenths of an eV or, in the widest, by over 2 eV, so levels may lie further from one edge or both than is given, and one just inside the true gap may be missed.", "Another form of this crystal is 1 meV per atom lower, so this one may be unstable to a distortion that this supercell can't hold."]}, "run_times": {"this_property": ["Our DFT code, r²SCAN single point (12 atoms, 75 k-points): 4 s on 4 vCPUs (AMD EPYC).", "Our DFT code, HSE06 single point with band energies (12 atoms, 32 k-points, bands at 2 k-points): 31 s on 16 vCPUs (Intel Xeon).", "Our DFT code, r²SCAN single point with band energies (12 atoms, 108 k-points, bands at 4 k-points): 9 s on 4 vCPUs (Intel Xeon).", "Our DFT code, r²SCAN DFPT Γ-point phonons, permittivity and Born charges with their ground state (12 atoms, 75 k-points, 75-point k-mesh for the density and further k-points of its own for the field's response): 18 s on 16 vCPUs (AMD EPYC).", "pydefect, finite-size charge corrections, 15 runs: 1 to 3 s each on 4 vCPUs (AMD EPYC), summing to 34 s.", "Its runs, timed or not, include those on the perfect crystal, and the semilocal search for the defect's structures."]}}